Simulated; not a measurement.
{"formula": "Zr3PtO", "space_group": "Cmcm", "property": "orbital make-up of the electronic states", "method": {"name": "r²SCAN, with Löwdin's projections of the states", "program": "our DFT code", "known_error": "In our tests on 61 crystals, our DFT code and VASP agreed within 0.05 eV on a centre and 1 point on a share nine times in ten, but another choice of orbitals often changes a share by 10 to 60% of itself, and typically moves a centre by 0.1 eV, or by 0.3 for an early metal's d and 0.7 for a metal's p."}, "notes": ["Our DFT code projects the states on free atoms' orbitals, made orthogonal by Löwdin's method, and our own script averages over energy, so counts and shares are approximate.", "A shell's centre is the mean energy of the middle 80% of its filled states, over all its element's atoms, and its marks are the means around their 10% and 90% points. Its count includes its share of the bonds, so a formally empty shell has one too.", "What a shell has below the lowest energy that is counted, as in the 2s bands of N, O and F, is left out, so its count can be short.", "Energies are from the Fermi level, and states are counted down to −12 eV. A shell may have gaps between its marks, so its centre is a mean and needn't be a level. Weight in a distant band can pull a mark far out, and the centre too.", "Densities of states are of both spins, and are converged to about 5%, except beside narrow peaks and in dips. Those at the Fermi level are averaged over about 0.1 eV, so beside a steep edge they take in its tail.", "The rest of the states lies in shells that aren't named, such as most elements' outer s, or in no orbital, as between the atoms. Most metals' empty p shells aren't projected on, so their neighbours' counts and shares take in part of that weight.", "These states are calculated without spin–orbit coupling, which would split Pt 5d."], "structure": {"cell": {"a": 3.406, "b": 11.17, "c": 8.968}, "sites": [["Zr", "4c", 0, 0.0556, 0.25], ["Zr", "8f", 0, 0.3686, 0.0522], ["Pt", "4c", 0, 0.7567, 0.25], ["O", "4a", 0, 0, 0]], "relaxed_in": "r²SCAN", "starting_structure": "a calculated one from the Open Quantum Materials Database"}, "values": {"filled_shells": {"Zr 4d": {"electrons_per_atom": 2.9, "centre_eV": -2.45, "lower_mark_eV": -6.5, "upper_mark_eV": -0.5}, "Pt 5d": {"electrons_per_atom": 8.8, "centre_eV": -4.27, "lower_mark_eV": -4.8, "upper_mark_eV": -2.8}, "O 2p": {"electrons_per_atom": 4.9, "centre_eV": -7.19, "lower_mark_eV": -7.7, "upper_mark_eV": -5.5}}, "states_at_the_fermi_level_per_eV_per_atom": 0.52, "mean_states_per_eV_per_atom_in_ranges_from_the_fermi_level": {"−1.5 to 0 eV": 0.66, "−0.3 to 0 eV": 0.48, "0 to 0.3 eV": 0.63, "0 to 1.5 eV": 0.68}, "shares_at_the_fermi_level_percent": {"Zr 4d": 76, "Pt 5d": 9, "O 2p": 2, "the rest": 14}, "states_at_the_fermi_level_per_eV_per_atom_of_its_element": {"Zr 4d": 0.66, "Pt 5d": 0.22, "O 2p": 0.041}}, "ground_state": {"method": "r²SCAN", "program": "our DFT code", "energy_above_hull_meV_per_atom": 0, "magnetic_order": "none"}, "notes_on_the_results": {"notes": ["Within 1.5 eV of the Fermi level the density of states, per eV and atom and averaged over about 0.1 eV, is highest (0.90) at −1.35 eV. Within 1.5 eV of the Fermi level it is lowest (0.46) at −0.40 eV."]}, "run_times": {"this_property": ["Our DFT code, r²SCAN single point with density of states (10 atoms, 484 k-points, 3,200-point k-mesh for the density of states): 42 s on 16 vCPUs (AMD EPYC)."]}}